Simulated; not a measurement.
{"material": "amorphous SiO₂/largely crystalline HfO₂ with an oxide layer of 50% Ba and 50% La", "family": "dipole layers between amorphous silica and largely crystalline hafnia", "design": {"dopant": "Ba", "codopant": "La", "share": 50}, "added_cations_1e14_per_cm2": {"Ba": 3.63, "La": 3.63}, "method": "Learned potentials made this structure. NEP89 quenched the two films, and PET-MAD relaxed them, and then, with every mass set to 25 u, melted the middle of the stack at 5000 K, held it at 3200 K for 4.5 ps, cooled it to 1400 K in 9 ps and then to 100 K, and relaxed it. r²SCAN at 500 eV (PAW, Γ point, dipole correction) then relaxed it for up to 12 steps, towards 0.12 eV/Å. Atoms tagged 0 stayed where the potentials put them, and those tagged 2 moved as one body. The undoped stacks' and crystalline oxides' values were calculated beforehand in the DFT code, with the same PAW files. A threshold shift is the vacuum step of a blank, which is the same stack with a layer of HfO₂, less this stack's.", "check_against_measurements": "This method missed its check: for six elements, differences between mean shifts were 0.32 V off, where 0.25 was allowed and predicting no change gives 0.44. That supports a large change's direction, and not its size. The other quantities are unchecked. No measured shift was compared for Ba.", "limits": "There is no silicon channel, gate metal or fixed charge, and the layer was put at the interface by hand. The potentials have no explicit long-range electrostatics. PET-MAD's energies favour large dipoles more than r²SCAN's do, so it probably exaggerates differences between layers. The slab's free faces can set its gap. The melt's height is fixed by an assumed volume for each oxide, which the added thickness mostly repeats.", "note": "This is one small glass. Its step scatters from glass to glass by 0.6 to 1.2 V, depending on the layer, so only the mean of many is a prediction. A state's shares are as the DFT code divides it among the atoms, and another division would give other shares.", "zero_of_the_shifts": "The blank only adds HfO₂ to HfO₂, which should shift nothing, yet its vacuum step lies 0.26 ± 0.05 V from that of the stack with no layer, for an unknown cause. So the zero of these shifts is unsure by about that much, and those from the blank were mostly more negative than the measured ones.", "threshold_shift_of_all_cells_V": {"mean": -1.017, "standard_error": 0.071, "cells": 128, "mean_from_the_stack_with_no_layer": -0.752}, "r2SCAN": {"vacuum_step_hafnia_less_silica_eV": -0.437, "slab_gap_eV": 3.902, "highest_filled_state_shares": {"O": 0.95, "Si": 0.0, "Hf": 0.04, "La": 0.0, "Ba": 0.0}, "lowest_empty_state_shares": {"O": 0.29, "Si": 0.01, "Hf": 0.03, "La": 0.56, "Ba": 0.11}, "threshold_shift_V": -1.469, "largest_force_left_eV_per_angstrom": 0.079, "dopants": {"Ba": {"effective_coordination_number": 5.72, "oxygen_bond_angstrom": 2.73, "share_of_its_oxygens_on_Si": 0.58, "share_of_its_oxygens_on_Hf": 0.53}, "La": {"effective_coordination_number": 5.35, "oxygen_bond_angstrom": 2.403, "share_of_its_oxygens_on_Si": 0.48, "share_of_its_oxygens_on_Hf": 0.57}}, "Si_O_Si_bridges": 41, "oxygens_on_one_Si": 14, "O_O_bonds": 0}, "structure_from_the_learned_potentials": {"cell_angstrom": [10.5, 10.5, 30.0], "elements": "O O O O O Si O Si O O O O Si O Si O Si O Si O O O O Si O Si Si Si O Si O O O Si O Si Si O Si Si O O Si O O Si O Si O O O O O O O Si Si O O O O Si O O O O O O Si O O Si O Hf O O O O Hf Hf O O Hf O O Hf O O Hf O Hf O O O O O Hf O Hf O O O O O O O Hf O O O Hf Hf Hf O O Hf O Hf Hf O O O Hf Hf Hf O O O O O O Hf Hf Hf O O Hf O O O O O O Hf O O O La O O Ba La O O Ba La Ba La O O O Ba", "tags": "000101110101011001100000000101101110000000101101110011000101111110111101122221211211221121212222121122221221211221121212221111222112111211111212111111111111111111", "positions_angstrom": [[1.98, 3.914, 8.116], [7.871, 2.614, 8.233], [5.545, 5.747, 6.737], [4.909, 7.848, 10.349], [4.013, 0.08, 6.157], [2.312, 2.012, 11.627], [3.686, 6.888, 14.774], [2.019, 5.825, 11.093], [9.98, 6.447, 5.356], [6.936, 3.41, 13.192], [4.756, 4.007, 8.505], [8.774, 0.97, 10.167], [0.583, 4.335, 8.845], [6.893, 9.601, 10.164], [3.624, 8.358, 11.181], [0.914, 9.46, 9.095], [7.845, 2.907, 6.618], [1.345, 3.208, 12.15], [2.047, 10.486, 9.671], [8.814, 4.104, 6.097], [8.344, 1.584, 5.783], [6.611, 7.559, 8.414], [1.002, 4.284, 5.702], [5.262, 9.753, 6.773], [1.362, 9.98, 6.581], [8.335, 0.04, 6.305], [10.143, 5.045, 6.196], [8.571, 0.236, 13.855], [5.351, 8.254, 6.15], [7.249, 5.364, 17.016], [9.302, 9.554, 14.659], [2.798, 0.661, 8.409], [4.144, 8.591, 12.709], [7.559, 0.3, 10.999], [7.48, 1.051, 14.778], [9.176, 7.733, 5.994], [5.084, 4.227, 6.936], [10.095, 8.07, 7.291], [2.203, 3.553, 6.527], [0.196, 9.522, 7.646], [6.27, 3.27, 6.368], [4.989, 9.603, 8.36], [6.871, 3.156, 11.608], [9.394, 0.018, 7.56], [1.392, 1.093, 10.641], [4.309, 3.901, 10.084], [2.123, 1.965, 6.222], [1.355, 4.238, 13.418], [7.864, 10.172, 12.466], [5.666, 4.01, 10.964], [6.756, 10.362, 6.644], [8.835, 9.25, 5.376], [10.399, 4.248, 14.192], [5.254, 8.985, 15.033], [10.26, 2.956, 9.018], [2.582, 0.539, 6.81], [6.294, 7.138, 6.867], [3.172, 9.779, 10.593], [7.734, 7.048, 6.186], [2.337, 7.409, 11.006], [8.232, 3.427, 10.745], [4.803, 7.795, 14.011], [5.932, 6.705, 13.645], [1.528, 5.692, 12.645], [3.524, 2.576, 10.643], [10.331, 5.324, 7.798], [3.404, 5.136, 10.625], [0.846, 5.241, 10.151], [8.808, 2.482, 9.542], [6.506, 1.534, 11.325], [3.7, 4.014, 6.119], [5.872, 8.659, 9.341], [5.336, 7.543, 20.921], [1.833, 7.336, 23.117], [5.331, 0.653, 24.644], [0.083, 0.966, 22.818], [5.33, 3.46, 24.582], [9.821, 2.269, 16.044], [8.834, 2.086, 23.112], [8.809, 1.064, 19.39], [7.347, 4.24, 15.836], [1.831, 0.653, 24.64], [3.558, 3.693, 20.475], [10.258, 10.272, 18.804], [5.335, 8.713, 24.591], [5.334, 7.337, 23.121], [5.77, 6.096, 16.864], [10.348, 2.438, 18.969], [3.584, 10.002, 24.216], [1.869, 10.014, 20.517], [0.085, 10.004, 24.214], [7.164, 4.95, 18.629], [3.583, 0.968, 22.824], [8.834, 5.901, 24.642], [5.328, 5.9, 24.644], [7.087, 8.745, 22.639], [8.704, 2.945, 14.699], [0.083, 6.22, 22.822], [5.382, 1.044, 19.4], [3.861, 2.366, 18.984], [1.832, 5.9, 24.638], [3.583, 6.22, 22.822], [1.829, 3.46, 24.577], [7.082, 6.221, 22.829], [5.366, 10.112, 20.837], [3.576, 3.49, 22.627], [0.08, 4.749, 24.207], [7.1, 10.286, 18.847], [0.083, 8.74, 22.636], [7.069, 7.541, 18.996], [0.118, 3.718, 20.5], [3.579, 4.75, 24.208], [5.332, 2.086, 23.115], [8.801, 2.338, 21.009], [8.79, 4.871, 20.65], [7.084, 10.003, 24.22], [5.384, 2.326, 21.019], [1.832, 2.085, 23.108], [7.085, 8.929, 20.525], [1.836, 8.711, 24.586], [8.832, 3.462, 24.581], [0.078, 3.491, 22.624], [1.824, 6.348, 19.208], [5.295, 6.264, 19.226], [0.07, 9.026, 20.477], [5.425, 4.842, 20.623], [7.081, 3.494, 22.629], [7.083, 0.971, 22.831], [8.835, 8.712, 24.594], [0.104, 5.112, 18.885], [1.824, 6.625, 17.134], [7.081, 4.751, 24.213], [7.115, 3.668, 20.5], [3.612, 8.977, 20.491], [3.662, 7.59, 18.969], [8.838, 0.654, 24.642], [8.936, 6.351, 19.247], [1.84, 2.397, 20.912], [1.838, 4.865, 20.67], [8.805, 7.588, 20.94], [7.075, 2.267, 19.028], [3.592, 8.744, 22.634], [3.962, 10.164, 18.689], [8.834, 7.339, 23.122], [8.779, 10.135, 20.844], [2.613, 4.056, 14.413], [2.186, 1.472, 16.48], [3.309, 8.371, 16.698], [9.544, 1.483, 13.427], [8.552, 6.365, 17.015], [1.223, 3.886, 16.769], [1.1, 0.715, 14.777], [0.043, 7.616, 19.038], [3.581, 5.1, 18.886], [0.243, 7.207, 15.111], [1.844, 1.037, 18.726], [5.14, 0.654, 13.577], [5.044, 4.95, 14.667], [1.708, 9.142, 15.406], [1.878, 7.564, 20.925], [2.8, 1.217, 12.927], [7.436, 8.944, 16.642]]}, "structure_after_r2SCAN": {"cell_angstrom": [10.5, 10.5, 30.0], "elements": "O O O O O Si O Si O O O O Si O Si O Si O Si O O O O Si O Si Si Si O Si O O O Si O Si Si O Si Si O O Si O O Si O Si O O O O O O O Si Si O O O O Si O O O O O O Si O O Si O Hf O O O O Hf Hf O O Hf O O Hf O O Hf O Hf O O O O O Hf O Hf O O O O O O O Hf O O O Hf Hf Hf O O Hf O Hf Hf O O O Hf Hf Hf O O O O O O Hf Hf Hf O O Hf O O O O O O Hf O O O La O O Ba La O O Ba La Ba La O O O Ba", "tags": "000101110101011001100000000101101110000000101101110011000101111110111101122221211211221121212222121122221221211221121212221111222112111211111212111111111111111111", "positions_angstrom": [[1.98, 3.914, 8.116], [7.871, 2.614, 8.233], [5.545, 5.747, 6.737], [4.882, 7.764, 10.264], [4.013, 0.08, 6.157], [2.492, 1.897, 11.574], [4.164, 6.879, 14.587], [2.088, 5.775, 11.088], [9.98, 6.447, 5.356], [6.984, 3.383, 13.202], [4.756, 4.007, 8.505], [8.751, 0.923, 10.095], [0.583, 4.335, 8.845], [6.862, 9.559, 10.198], [3.669, 8.331, 11.158], [0.914, 9.46, 9.095], [7.845, 2.907, 6.618], [1.616, 3.157, 12.082], [2.066, 10.456, 9.659], [8.814, 4.104, 6.097], [8.344, 1.584, 5.783], [6.611, 7.559, 8.414], [1.002, 4.284, 5.702], [5.262, 9.753, 6.773], [1.362, 9.98, 6.581], [8.335, 0.04, 6.305], [10.143, 5.045, 6.196], [8.892, 0.102, 13.712], [5.351, 8.254, 6.15], [7.987, 5.264, 16.815], [9.651, 9.406, 14.481], [2.798, 0.661, 8.409], [4.303, 8.615, 12.615], [7.596, 0.235, 11.007], [7.874, 0.94, 14.709], [9.176, 7.733, 5.994], [5.084, 4.227, 6.936], [10.095, 8.07, 7.291], [2.203, 3.553, 6.527], [0.196, 9.522, 7.646], [6.27, 3.27, 6.368], [4.989, 9.603, 8.36], [6.911, 3.067, 11.631], [9.394, 0.018, 7.56], [1.447, 1.059, 10.644], [4.374, 3.842, 10.081], [2.123, 1.965, 6.222], [1.774, 4.108, 13.374], [8.146, 10.062, 12.364], [5.73, 3.942, 10.962], [6.756, 10.362, 6.644], [8.835, 9.25, 5.376], [10.936, 3.963, 14.32], [5.601, 9.05, 14.86], [10.26, 2.956, 9.018], [2.582, 0.539, 6.81], [6.294, 7.138, 6.867], [3.185, 9.719, 10.54], [7.734, 7.048, 6.186], [2.378, 7.365, 11.051], [8.268, 3.362, 10.769], [5.186, 7.882, 13.795], [6.371, 6.864, 13.396], [1.68, 5.596, 12.664], [3.652, 2.463, 10.549], [10.331, 5.324, 7.798], [3.454, 5.066, 10.613], [0.879, 5.231, 10.158], [8.817, 2.448, 9.536], [6.572, 1.446, 11.449], [3.7, 4.014, 6.119], [5.859, 8.643, 9.341], [6.194, 7.395, 20.651], [2.723, 7.162, 22.831], [6.22, 0.479, 24.359], [0.972, 0.793, 22.533], [6.22, 3.286, 24.297], [10.284, 1.912, 16.076], [9.724, 1.912, 22.826], [9.719, 0.912, 19.038], [7.971, 4.101, 15.691], [2.72, 0.48, 24.354], [4.446, 3.514, 20.202], [11.195, 10.122, 18.513], [6.224, 8.539, 24.305], [6.224, 7.163, 22.836], [6.562, 6.089, 16.67], [11.283, 2.284, 18.68], [4.474, 9.828, 23.931], [2.771, 9.851, 20.211], [0.974, 9.83, 23.929], [7.941, 4.82, 18.401], [4.472, 0.794, 22.539], [9.723, 5.727, 24.356], [6.218, 5.726, 24.359], [7.977, 8.571, 22.354], [9.206, 2.685, 14.761], [0.972, 6.046, 22.537], [6.284, 0.886, 19.111], [4.777, 2.224, 18.661], [2.721, 5.726, 24.352], [4.472, 6.046, 22.536], [2.719, 3.286, 24.292], [7.972, 6.047, 22.544], [6.256, 9.962, 20.554], [4.466, 3.316, 22.342], [0.97, 4.575, 23.921], [7.981, 10.136, 18.548], [0.972, 8.566, 22.351], [7.934, 7.394, 18.761], [0.976, 3.54, 20.236], [4.469, 4.576, 23.923], [6.221, 1.912, 22.83], [9.698, 2.166, 20.696], [9.634, 4.713, 20.381], [7.974, 9.829, 23.935], [6.262, 2.156, 20.727], [2.721, 1.911, 22.823], [7.982, 8.798, 20.251], [2.726, 8.537, 24.3], [9.721, 3.288, 24.295], [0.968, 3.317, 22.338], [2.678, 6.151, 18.988], [6.129, 6.117, 19.002], [0.96, 8.875, 20.191], [6.287, 4.68, 20.39], [7.971, 3.32, 22.344], [7.973, 0.797, 22.545], [9.724, 8.538, 24.308], [0.939, 4.947, 18.661], [2.606, 6.335, 16.928], [7.971, 4.577, 23.928], [7.977, 3.505, 20.227], [4.505, 8.82, 20.223], [4.486, 7.428, 18.71], [9.727, 0.48, 24.356], [9.787, 6.208, 19.003], [2.744, 2.212, 20.613], [2.703, 4.676, 20.425], [9.691, 7.441, 20.669], [7.962, 2.129, 18.729], [4.481, 8.57, 22.349], [4.862, 10.007, 18.39], [9.724, 7.166, 22.836], [9.673, 9.992, 20.518], [3.165, 3.989, 14.182], [3.059, 1.249, 16.055], [3.82, 8.261, 16.527], [9.921, 1.333, 13.341], [9.33, 6.194, 16.761], [1.915, 3.689, 16.59], [1.416, 0.442, 14.721], [0.91, 7.454, 18.772], [4.446, 4.933, 18.655], [0.716, 6.99, 14.948], [2.777, 0.886, 18.457], [5.138, 1.055, 14.212], [5.603, 5.031, 14.465], [2.041, 8.951, 15.413], [2.744, 7.409, 20.664], [2.99, 1.076, 12.85], [7.863, 8.734, 16.362]]}, "run_times": ["melt and quench of 2 cells with the learned potential PET-MAD, 64 runs (162 atoms): 1,986 to 5,332 s each on 4 vCPUs (AMD EPYC, Intel Xeon).", "r²SCAN relaxation, 128 runs (162 atoms): 138 to 1,000 s each on 16 vCPUs (AMD EPYC, Intel Xeon).", "HSE06 single point, 4 runs (162 atoms): 457 to 751 s each on 16 vCPUs (AMD EPYC)."]}